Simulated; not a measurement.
{"formula": "KAgHfTe2Se", "space_group": "P2_1/m", "property": "doping limits", "method": {"name": "r²SCAN+rVV10 supercells of the charged native defects, at one k-point, corrected for their size, and set against HSE06's band edges", "program": "VASP 6.6.1, with our DFT code for the band edges and the permittivity, and pydefect 0.10.1 for the correction", "known_error": "Where two crystals' limits differed by 0.75 eV or more, the one with the lower value had reached the higher measured carrier density in 26 of 26 p-type pairs, mostly against three oxides, and 36 of 47 n-type ones, and in wide gaps the limits can be too hopeful by 0.7 eV or more."}, "notes": ["A limit is the Fermi level at which the first of these native defects costs nothing, and says nothing of whether a dopant dissolves or is shallow.", "The remaining notes are on the crystal's structure and ground state.", "r²SCAN+rVV10 puts Cu's and Ag's filled d levels too high, so such a compound's gap is typically 0.6 to 1.1 eV too narrow, and can close."], "values": {"host_band_gap_eV": 0.62, "p_type_limit_above_valence_band_eV": -0.97, "n_type_limit_below_conduction_band_eV": -0.08, "growth_for_these_limits": "the best for each doping", "are_only_lower_bounds": true}, "structure": {"cell": {"a": 8.557, "b": 4.096, "c": 10.297, "beta": 109.94}, "sites": [["K", "2e", 0.2404, 0.25, 0.2254], ["Ag", "2e", 0.4261, 0.25, 0.8989], ["Hf", "2e", 0.8219, 0.25, 0.3454], ["Te", "2e", 0.4067, 0.25, 0.6268], ["Te", "2e", 0.7803, 0.25, 0.0597], ["Se", "2e", 0.9594, 0.25, 0.627]], "relaxed_in": "r²SCAN+rVV10", "starting_structure": "a calculated one from the Open Quantum Materials Database"}, "ground_state": {"method": "r²SCAN+rVV10", "program": "our DFT code", "energy_above_hull_meV_per_atom": 0, "magnetic_order": "none"}, "notes_on_the_results": {"notes": ["The limits are from vacancies of K, Ag, Hf, Te and Se; interstitial K, Ag, Hf, Te and Se; the antisites Se on K, Se on Ag, Se on Hf, Te on K, Te on Ag, Te on Hf, K on Se, K on Te, Ag on Se, Ag on Te, Hf on Se, Hf on Te, Hf on K, Hf on Ag, K on Hf and Ag on Hf. Net charges are in brackets, with any spin. With its electrons paired, each is taken at its usual charges, or, if it has none, at growing charges of both signs, up to one that is too great for it, and beyond 4 only as far as its ions' full charges lead. Unpaired electrons are tried where one of those states has a level for them. A listed state needn't be the defect's stable one anywhere in the gap, and at a high charge may include carriers that the host traps beside it. The supercell has 48 atoms, and its images lie 10.9 Å apart. There, at one mean-value k-point, away from Γ, VASP relaxed 182 defect structures with PBEsol, and then, with r²SCAN+rVV10, each defect's best at each charge that it held. A relaxation stops, often at its first step in the second functional, once it is predicted to gain under 4 meV more in the first or 8 meV in the second, and that gain is counted. One that runs out of steps may have up to 50 meV left. The size correction (after Kumagai and Oba) uses a static permittivity of 9 to 25 by axis, from our DFT code's perturbation theory with r²SCAN. That functional gives this crystal a direct gap of only 0.35 eV, so the permittivity is a rough one, from a coarse k-mesh that avoids the points of high symmetry.", "Aligned by the mean electrostatic potential, HSE06's valence-band top lies 0.20 eV below r²SCAN+rVV10's, and its conduction-band bottom 0.16 eV above r²SCAN+rVV10's, whose gap is 0.27 eV with the supercell's settings. These values leave out spin–orbit coupling, which narrows the ground state's gap by 0.04 eV. The chemical potentials are bounded by the crystal's competing phases, calculated in our DFT code with r²SCAN+rVV10 at 0 K. Any lower form of its own formula is ignored.", "p-type limit: −0.97 eV, counted from the valence-band top into the gap, and so inside the band. Only with the Fermi level there would Hf on Ag (3+) cost nothing. This is in the growth that favours p-type doping most, with chemical potentials, counted from the elements at 0 K, of −2.11 eV for K, −0.16 eV for Ag, −3.28 eV for Hf, −0.02 eV for Te and −0.68 eV for Se, in equilibrium with solid HfSe₂ from the Materials Project, solid K₂Te₅ (structure by analogy), solid K₂Te₃ from the Materials Project and solid K₄Ag₁₈Te₁₁ from the Materials Project. The limit depends on how stable solid K₂Te₅ really is, for which only a predicted structure was used.", "In that growth, with the Fermi level at the valence-band top, the formation energies, in the order in which the donors would pin it, are 2.92 eV for Hf on Ag (3+), 3.01 eV for Te on Ag (3+), 2.09 eV for Te on K (2+, spin 1/2), 1.10 eV for interstitial Ag (+), 2.34 eV for the Te vacancy (2+), 3.74 eV for K on Te (3+), 1.27 eV for Te on K (+), 3.81 eV for Se on Ag (3+), 5.13 eV for interstitial Hf (4+), 2.70 eV for the Se vacancy (2+), 4.13 eV for Ag on Se (3+), 4.13 eV for Hf on K (3+), 2.78 eV for Hf on Ag (2+, spin 1/2), 2.96 eV for interstitial K (2+, spin 1/2), 4.70 eV for Se on K (3+), 1.57 eV for Te on Ag (+), 4.82 eV for K on Se (3+), 5.08 eV for interstitial Hf (3+, spin 1/2), 10.21 eV for Hf on Te (6+), 1.71 eV for Se on K (+), 3.44 eV for Se on Hf (2+), 1.73 eV for Se on Ag (+), 8.68 eV for Hf on Te (5+, spin 1/2), 3.53 eV for Ag on Se (2+, spin 1/2), 3.54 eV for K on Te (2+, spin 1/2), 3.80 eV for Hf on K (2+, spin 1/2), 8.92 eV for Hf on Te (4+), 2.31 eV for interstitial K (+), 2.36 eV for Ag on Te (+), 9.76 eV for Hf on Se (4+, spin 1), 2.52 eV for Se on Hf (+, spin 1/2), 5.11 eV for K on Se (2+, spin 1/2), 8.17 eV for Hf on Te (3+, spin 1/2), 8.62 eV for Hf on Se (3+, spin 1/2), 2.90 eV for Ag on Se (+), 3.00 eV for K on Te (+), 7.61 eV for Hf on Te (2+, spin 1), 8.32 eV for Hf on Se (2+), 5.33 eV for K on Se (+), 7.64 eV for Hf on Te (+, spin 1/2) and 8.08 eV for Hf on Se (+, spin 1/2). Where a defect costs more at a greater charge, by these energies it never takes that charge with the Fermi level in the gap. Hf on Ag (3+) has 4 Te at 2.71 to 2.77 Å and 2 Ag at 3.02 Å, where Ag had 4 Te at 2.75 to 2.92 Å and 2 Ag at 2.89 Å.", "n-type limit: −0.08 eV, counted from the conduction-band bottom into the gap, and so inside the band. Only with the Fermi level there would the Ag vacancy (−) cost nothing. By HSE06's edges that is too near the edge to tell whether n-type doping is hindered. This is in the growth that favours n-type doping most, with chemical potentials, counted from the elements at 0 K, of −1.64 eV for K, 0.00 eV for Ag, −1.45 eV for Hf, −0.77 eV for Te and −1.63 eV for Se, in equilibrium with elemental Ag, solid KAgHfTe₃ from OQMD, solid KHf₂Se₄ from our own calculations and solid K₂HfTe₃ from OQMD.", "In that growth, with the Fermi level at the conduction-band bottom, the formation energies, in the order in which the acceptors would pin it, are 0.08 eV for the Ag vacancy (−), 0.38 eV for the K vacancy (−), 1.70 eV for Ag on Hf (3−), 1.84 eV for K on Hf (3−), 2.53 eV for the Hf vacancy (4−), 2.44 eV for the Hf vacancy (3−, spin 1/2), 1.88 eV for Ag on Hf (2−, spin 1/2), 3.14 eV for Se on K (3−), 2.30 eV for K on Hf (2−, spin 1/2), 4.60 eV for Se on Hf (4−), 4.20 eV for Te on K (3−), 4.60 eV for Se on Hf (3−, spin 1/2), 3.17 eV for Te on K (2−, spin 1/2), 3.22 eV for Se on K (2−, spin 1/2), 3.69 eV for Te on Hf (2−), 3.78 eV for interstitial Se (2−), 4.28 eV for Se on Hf (2−), 8.58 eV for Hf on Te (4−), 4.44 eV for interstitial Te (2−), 2.30 eV for Te on K (−), 2.75 eV for Ag on Te (−), 2.77 eV for Se on K (−), 6.27 eV for Hf on Te (2−), 6.69 eV for Hf on Se (2−), 3.74 eV for Te on Hf (−, spin 1/2), 4.98 eV for Se on Hf (−, spin 1/2) and 6.32 eV for Hf on Se (−, spin 1/2). Where a defect costs more at a greater charge, by these energies it never takes that charge with the Fermi level in the gap. For Hf on Te (3−) there is only a rough estimate from PBEsol, by which it would pin the Fermi level later. Around the Ag vacancy (−), its 4 nearest Te (at first 2.75 to 2.92 Å away) move about 0.1 Å inwards, and its 2 nearest Ag (at first 2.89 Å away) move about 0.05 Å inwards.", "Se on K (2+), Se on Ag (2+), Se on Hf (4+), Se on Hf (3+), Te on K (3+), Te on Ag (2+), Te on Hf (2+), Te on Hf (+), Ag on Te (3+), Ag on Te (2+), Hf on Se (6+) and Hf on Se (5+) are left out, since each doesn't hold that charge here, and takes electrons from the valence band or from distant atoms. The Se vacancy (2−), the Se vacancy (−), the Te vacancy (2−), the Te vacancy (−), interstitial Se (−), interstitial Te (−), Se on Hf (6−), Se on Hf (5−), Te on Hf (4−), Te on Hf (3−), K on Se (−), K on Te (−), Ag on Se (−), Ag on Te (3−), Ag on Te (2−), Hf on Se (4−), Hf on Se (3−) and Hf on Te (−) are left out, since each doesn't hold that charge here, and gives electrons to the conduction band or to distant atoms. Whether a defect holds a charge was tested only in PBEsol or r²SCAN, so a state that is left out might be held with the Fermi level between r²SCAN's band edge and HSE06's. Both limits lie beyond r²SCAN's own band edges, so such a state could pin the Fermi level sooner. Ag on K wasn't calculated, being neutral at the ions' usual charges. But such an added ion may take another charge, so a limit may be too hopeful. A hole or an electron in a wide orbital that is made of a band's own states is taken to move with that band's edge from r²SCAN to HSE06. The formation energies above include that change, which is 0.20 eV for interstitial K (2+, spin 1/2), 0.79 eV for Se on K (3+), 0.40 eV for Se on Ag (3+), 0.40 eV for Se on Hf (2+), 0.20 eV for Te on K (2+, spin 1/2), 0.16 eV for K on Se (2+, spin 1/2), 0.20 eV for K on Te (2+, spin 1/2), 0.59 eV for Hf on Se (4+, spin 1), 0.40 eV for Hf on Te (6+), 0.20 eV for Hf on Te (3+, spin 1/2), 0.20 eV for Hf on Te (5+, spin 1/2), 0.31 eV for interstitial Te (2−), 0.20 eV for Se on Hf (−, spin 1/2), 0.20 eV for Se on Hf (3−, spin 1/2), 0.63 eV for Te on K (3−), 0.16 eV for Te on K (2−, spin 1/2), 0.20 eV for K on Hf (2−, spin 1/2), 0.31 eV for Ag on Te (−), 0.31 eV for Hf on Te (2−) and 0.63 eV for Hf on Te (4−). Far inside a band, a charge state that wasn't calculated can form first. So may one that the defect doesn't hold at the band's edge. Such a limit can therefore be too hopeful, by up to about 1 eV.", "A separate study of the Ag vacancy found a state at a charge of +1 that isn't counted here. In the same growth it would put the p-type limit at −0.75 eV, so the one that is given may be too hopeful."]}, "run_times": {"this_property": ["Our DFT code, r²SCAN single point, 2 runs (12 atoms): 18 s (32 k-points) and 43 s (120 k-points) on 4 vCPUs (Intel Xeon).", "Our DFT code, r²SCAN single point with band energies, 2 runs (12 atoms, 72 k-points): 15 s (bands at 120 k-points) and 21 s (bands at 37 k-points) on 16 vCPUs.", "Our DFT code, r²SCAN single point with band energies (12 atoms, 70 k-points, bands at 4 k-points): 27 s on 4 vCPUs (Intel Xeon).", "Our DFT code, HSE06 single point with band energies, 2 runs (12 atoms, 48 k-points): 6.0 min (bands at 3 k-points) and 6.5 min (bands at 5 k-points) on 16 vCPUs (Intel Xeon).", "Our DFT code, HSE06 single point (12 atoms, 48 k-points): 2.9 min on 16 vCPUs (Intel Xeon).", "Our DFT code, r²SCAN DFPT permittivity and Born charges with their ground state (12 atoms, 30 k-points): 5.8 min on 16 vCPUs (Intel Xeon).", "Our DFT code, r²SCAN DFPT Γ-point phonons with their ground state (12 atoms, 30 k-points): 23 min on 16 vCPUs (Intel Xeon).", "pydefect, finite-size charge corrections, 256 runs: 2 to 5 s each on 4 vCPUs, summing to 11 min.", "Its runs, timed or not, include those on the perfect crystal, and any on an element, but not those behind its hull of competing phases."]}}